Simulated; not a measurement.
{"series": "NiCl2* + H* → NiCl* + HCl* on NiSi(111)", "what_changes": "the layer that covers the face", "about": "These values are gathered from the members' own records, and the series may have further members that aren't given here. A pair of members is compared in the methods that have both. The methods disagree on it if two put it in opposite orders, each by more than any stated margin, and it's otherwise too close to tell if one is within that margin. Signs are counted likewise. A percentage is null where the mean size is within the margin. Agreement between methods doesn't show that they're right.", "quantities": [{"quantity": "the top above the reactants, in eV", "methods_and_checks": ["Plane-wave PAW DFT. rev-vdW-DF2 made the structures and vibrations, from starts that learned potentials proposed, and r²SCAN+rVV10, optB88-vdW and RPBE are single points on those structures. optB88-vdW is close kin to rev-vdW-DF2, so their agreement shows little. RPBE has no dispersion, so it binds large fragments too weakly, to the slab and to each other. A star marks what is adsorbed. Energies are electronic, with no zero-point energy unless they say so. PET-MAD ran with D3 dispersion. A covered cell keeps its whole layer, and no barrier to getting through that is counted. Against 15 barriers of small molecules on Ru, Rh, Ir and NiAl, derived from measurements (three are those of functionals that match molecular beams, one of them RPBE), the mean absolute error was 0.41 eV (46% of the mean size) in rev-vdW-DF2, 0.50 (55%) in r²SCAN+rVV10, 0.35 (39%) in optB88-vdW and 0.16 (18%) in RPBE. On average rev-vdW-DF2 put the 7 from the gas 0.56 eV (77%) too low, the 5 splittings on the surface 0.29 eV (31%) too low and the 3 recombinations 0.28 eV (22%) too high. In rev-vdW-DF2, 29 differences between them of over 0.2 eV (0.87 on average) were 58% off, and 86% had the right sign. So rev-vdW-DF2 missed our pass mark (0.2 eV and 25%, with differences under 50% off and 85% right in sign). RPBE met it. Trends between faces are barely tested. No measured case had a halogen, a precursor or a large ligand, or was on Mo or a silicide. That check is of clean faces. Among spectators only two values were checked, water's binding among O on Ru and CO's barrier to burning among O on Rh (with 0.44 of a layer, against the measured 0.5), and the mean absolute error was 0.18 eV (20% of the mean size) in rev-vdW-DF2, 0.33 (37%) in r²SCAN+rVV10, 0.18 (21%) in optB88-vdW and 0.27 (30%) in RPBE. These are too few for a pass."], "members": [{"member": "none", "rev-vdW-DF2": 1.18, "r²SCAN+rVV10": 1.37, "optB88-vdW": 1.21, "RPBE": 1.08}, {"member": "H*, 3 in the cell, or 2.6 a nm²", "note": "Its own record lists doubts. ", "rev-vdW-DF2": 1.18, "r²SCAN+rVV10": 1.36, "optB88-vdW": 1.23, "RPBE": 1.09}], "agreement": {"margin": 0.05, "all methods but RPBE": {"on_each_member's_sign": {"agree": 2, "disagree": 0}, "on_each_pair's_order": {"agree": 0, "disagree": 0, "too_close_to_tell": 1}}, "all methods": {"on_each_member's_sign": {"agree": 2, "disagree": 0}, "on_each_pair's_order": {"agree": 0, "disagree": 0, "too_close_to_tell": 1}}, "r²SCAN+rVV10 against rev-vdW-DF2": {"on_each_member's_sign": {"agree": 2, "disagree": 0}, "on_each_pair's_order": {"agree": 0, "disagree": 0, "too_close_to_tell": 1}, "mean_difference": 0.185, "mean_absolute_difference_as_percent_of_the_mean_size": 15.7, "mean_absolute_difference_in_changes_between_members_as_percent_of_their_mean_size": null}, "optB88-vdW against rev-vdW-DF2": {"on_each_member's_sign": {"agree": 2, "disagree": 0}, "on_each_pair's_order": {"agree": 0, "disagree": 0, "too_close_to_tell": 1}, "mean_difference": 0.04, "mean_absolute_difference_as_percent_of_the_mean_size": 3.4, "mean_absolute_difference_in_changes_between_members_as_percent_of_their_mean_size": null}, "RPBE against rev-vdW-DF2": {"on_each_member's_sign": {"agree": 2, "disagree": 0}, "on_each_pair's_order": {"agree": 0, "disagree": 0, "too_close_to_tell": 1}, "mean_difference": -0.095, "mean_absolute_difference_as_percent_of_the_mean_size": 8.1, "mean_absolute_difference_in_changes_between_members_as_percent_of_their_mean_size": null}}}]}